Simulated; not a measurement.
{"formula": "Ag3Zn6Ga2", "space_group": "C2/m", "property": "plasma frequency and Fermi velocity", "method": {"name": "r²SCAN", "program": "The DFT code and BoltzTraP2 26.3.1", "known_error": "In our tests on 28 metals, its plasma frequencies missed the measured ones by 13% in the median and were mostly too high, most of all in the magnets Fe and FeSn, at 1.7 and 2.6 times the measured."}, "notes": ["BoltzTraP2 interpolated the bands from 7229 irreducible k-points. The sums over the Fermi surface are at 300 K, without spin–orbit coupling. The plasma frequency is Drude's, unscreened. All electrons are taken to have one mean free path λ, which isn't calculated. Correlations that make electrons heavier are left out."], "structure": {"cell": {"a": 12.261, "b": 2.808, "c": 10.65, "beta": 101.29}, "sites": [["Ag", "2a", 0, 0, 0], ["Ag", "4i", 0.3255, 0, 0.0945], ["Zn", "4i", 0.013, 0, 0.7423], ["Zn", "4i", 0.3307, 0, 0.3424], ["Zn", "4i", 0.3427, 0, 0.8213], ["Ga", "4i", 0.1445, 0, 0.4468]], "relaxed_in": "r²SCAN", "starting_structure": "a calculated one from the Alexandria database"}, "values": {"plasma_frequency_eV": 6.54, "rms_fermi_velocity_1e5_m_per_s": 9.97, "resistivity_times_mean_free_path_1e-16_ohm_m2": 12.3, "lowest_plasma_frequency_eV": 5.99, "highest_plasma_frequency_eV": 7.03, "resistivity_times_mean_free_path_along_best_axis_1e-16_ohm_m2": 10.4, "resistivity_times_mean_free_path_along_worst_axis_1e-16_ohm_m2": 14.8}, "ground_state": {"method": "r²SCAN", "program": "dft", "energy_above_hull_meV_per_atom": 97, "magnetic_order": "none"}, "notes_on_the_results": {"notes": ["The plasma frequency is 7.03 eV along b, 6.56 at 7° from [101] and 5.99 at 16° from [10−1], with a root mean square of 6.54. On their own k-mesh, these sums have 0.27 states per eV and atom at the Fermi level.", "The resistivity times λ is 10.4 × 10⁻¹⁶ Ω m² along b, 12.5 at 8° from [101] and 14.8 along [10−1], with a harmonic mean of 12.3."]}, "run_times": {"this_property": ["r²SCAN single point with band energies, 17 runs (11 atoms, 300 k-points): from 11 s (bands at 111 k-points) to 30 s (bands at 1,033 k-points) on 16 vCPUs (AMD EPYC), summing to 6.9 min.", "BoltzTraP2, band interpolation and Boltzmann transport, 4 runs (11 atoms, 6 bands): from 13 s (111 irreducible k-points) to 43 s (2,503 irreducible k-points) on 4 vCPUs (AMD EPYC), summing to 92 s.", "BoltzTraP2, band interpolation and Boltzmann transport (11 atoms, 6 bands, 7,229 irreducible k-points): 2.1 min on 32 vCPUs (AMD EPYC).", "Together these used 3.0 vCPU-hours."]}}